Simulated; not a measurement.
{"formula": "MnGe2Te4", "space_group": "R-3m", "property": "magnetic ground state among collinear orders", "method": {"name": "r²SCAN+rVV10", "program": "dft", "known_error": "On metals of V to Ni other than oxides and halides in our tests, it told rightly whether a magnet has a net moment or is an antiferromagnet in 82 of 96, made strong magnets' net moments 14% too large on average, and gave moments to 13 of 22 that have no magnetic order. Its competing phases and elements may have used one too. Put on one zero, their energies agreed within 0.13 meV per atom in nine of ten, but about one magnetic run in fifty ended in another state."}, "notes": ["The moments are spins alone, and a site's is that within a sphere whose radius is about 0.4 of its atom's shortest bond.", "A label such as Te1 counts that element's sites, in the structure's order.", "The values with spin–orbit coupling rest on a further run, with no atom moved and the spins started along c. All the others leave it out.", "r²SCAN+rVV10 can give a metal moments that are too large, or that the real one lacks, and can choose the wrong order."], "caution": "Some of these results are doubtful; see the notes after them.", "structure": {"cell": {"a": 3.988, "c": 41.307}, "sites": [["Mn", "3a", 0, 0, 0], ["Ge", "6c", 0, 0, 0.2434], ["Te", "6c", 0, 0, 0.1263], ["Te", "6c", 0, 0, 0.3706]], "relaxed_in": "r²SCAN+rVV10", "starting_structure": "a calculated one from the Alexandria database"}, "values": {"magnetic_order": "antiferromagnetic", "kind_of_order_is_decided_in_this_method": true, "net_moment_μB_per_formula_unit": 0.0, "site_moments_μB": {"Mn": [3.9, -3.9], "Te1": [0.04, -0.04, 0.0], "Te2": [0.15, -0.15, 0.03, -0.03]}, "with_spin_orbit": {"sizes_of_spin_moments_μB": {"Mn": 3.92, "Te": {"from": 0.01, "to": 0.15}}}, "without_it_on_the_same_k_points": {"sizes_of_spin_moments_μB": {"Mn": 3.91, "Te": {"from": 0.01, "to": 0.15}}}, "list_of_orders": [{"order": "the ground state's order (spins opposed in 1/3 of the Mn–Mn pairs at 3.99 Å, 2/3 at 6.92 Å and 1/6 at 13.95 Å)", "energy_meV_per_magnetic_atom": -4.2}, {"order": "parallel spins", "energy_meV_per_magnetic_atom": 0}, {"order": "spins opposed in none of the Mn–Mn pairs at 3.99 Å, none at 6.92 Å and all at 13.95 Å", "energy_meV_per_magnetic_atom": 5.4}, {"order": "spins opposed in 2/3 of the Mn–Mn pairs at 3.99 Å, 2/3 at 6.92 Å and 2/3 at 13.95 Å", "energy_meV_per_magnetic_atom": 35}]}, "ground_state": {"method": "r²SCAN+rVV10", "program": "dft", "energy_above_hull_meV_per_atom": 5}, "notes_on_the_results": {"notes": ["By their coarse meshes of k-points, the list's energies can be several meV off.", "Spins are opposed in 1/3 of the Mn–Mn pairs at 3.99 Å. The spins form (101) layers 3.4 Å apart, two up and two down.", "This is the lowest state found from ten collinear starts. The list's distances and energies, per Mn, are from rougher runs with fewer k-points, on the structure relaxed from parallel spins. With the two compared states relaxed and with the full k-points, this state lies 10.2 meV per Mn below parallel spins. The list leaves out further states, from +42 up.", "By our own fit to the orders' energies, the couplings compete. So a non-collinear order, which this search leaves out, is likely to be lower on the undistorted crystal, although this order's distortion can make up for that.", "In its magnetic order, a distortion strains the crystal by up to 0.4% and shifts atoms by up to 0.04 Å, which is averaged out in the structure that is given. Before that averaging, Mn has 6 Te (1 at 2.75, 3 at 2.77 and 2 at 2.78 Å)."]}}